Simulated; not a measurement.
{"formula": "La2Co2Al2C", "space_group": "C2/m", "property": "relaxed structure and formation energy", "method": {"name": "r²SCAN", "program": "dft", "known_error": "On magnetic metals in our tests, it missed measured formation enthalpies by 0.08 eV per atom and volumes by 2% on average. Its competing phases and elements may have used any of our builds. Put on one zero, their energies agreed within 0.13 meV per atom in nine of ten, but about one magnetic run in fifty ended in another state."}, "notes": ["A learned potential took the relaxation's first steps, and DFT finished it. No distortion of lower symmetry was looked for, except any that an order of spins or orbitals brings, so the crystal may be unstable against one.", "The hull is built from a list of measured and predicted phases of these elements, in the same method. Most of those were relaxed by a learned potential and then loosely by DFT, which in a few left the potential's cell as it was.", "In our tests the cohesive energies of 22 transition metals missed by 0.4 eV per atom on average, and a compound carries its elements' errors in proportion.", "The states at the Fermi level are averaged over about 0.1 eV.", "Our list of phases has no other structure of this formula, so none was compared.", "r²SCAN puts the magnetic metals Cr, Fe and Co too low in energy beside many of their compounds, so one that has been made can seem unstable, most of all where that element is among its competing phases. In our tests, the formation energies of CoSb, Co₂P, Zr₂Co, HfCo₂, FeGe, FeSi and Cr₃Si lay about 0.1 to 0.2 eV per atom above measured ones, but those of Pt's alloys with Cr or Fe (CrPt₃, FePt, FePt₃ and Fe₃Pt) lay about as far below.", "r²SCAN can give a metal moments that are too large, or that the real one lacks, and can choose the wrong order."], "caution": "Some of these results are doubtful; see the notes after them.", "structure": {"cell": {"a": 11.394, "b": 4.186, "c": 7.342, "beta": 130.44}, "sites": [["La", "4i", 0.4456, 0, 0.7071], ["Co", "4i", 0.1854, 0, 0.0881], ["Al", "4i", 0.1797, 0, 0.7554], ["C", "2a", 0, 0, 0]], "relaxed_in": "r²SCAN", "before_relaxation": {"source": "a calculated one from the Alexandria database", "space_group": "C2/m", "cell": {"a": 11.322, "b": 4.169, "c": 7.332, "beta": 130.14}, "sites": [["La", "4i", 0.4443, 0, 0.7086], ["Co", "4i", 0.1871, 0, 0.0863], ["Al", "4i", 0.1753, 0, 0.7461], ["C", "2a", 0, 0, 0]]}}, "values": {"formation_energy_eV_per_atom": -0.348, "energy_above_hull_meV_per_atom": 55, "cohesive_energy_eV_per_atom": 4.94, "band_gap_eV": 0.0, "states_at_fermi_level_per_eV_per_atom": 0.44, "unenhanced_sommerfeld_coefficient_mJ_per_K2_per_mol_of_atoms": 1.03, "density_g_per_cm3": 5.75, "volume_Å3_per_atom": 19.04, "magnetic_order": "antiferromagnetic", "kind_of_order_is_decided_in_this_method": true, "net_moment_μB_per_formula_unit": 0.0, "dimensions_of_bonding": 3, "is_polar": false, "nearest_neighbours_Å": {"Co–C": 1.76, "Co–Al": 2.4, "La–C": 2.77}, "neighbours": {"La": "2 C at 2.77 Å (98° apart), 6 Co (2 at 3.12, 3 at 3.43 and 1 at 3.46 Å), 6 Al at 3.22 to 3.46 Å and 4 La (1 at 3.62, 1 at 3.96 and 2 at 3.99 Å)", "Co": "1 C at 1.76 Å, 3 Al at 2.40 Å, 6 La (2 at 3.12, 3 at 3.43 and 1 at 3.46 Å) and 2 Co at 3.27 Å", "Al": "3 Co at 2.40 Å, 6 La at 3.22 to 3.46 Å and 1 Al at 3.30 Å", "C": "2 Co at 1.76 Å (180° apart) and 4 La at 2.77 Å [CCo₂La₄ octahedron, angles 82 to 98°]"}, "lowest_mixture_of_other_formulas": [{"formula": "CoAl", "space_group": "Pm-3m", "share_of_atoms": 0.571, "formation_energy_eV_per_atom": -0.537, "structure_is_from": "the Materials Project"}, {"formula": "La2C", "space_group": "R-3m", "share_of_atoms": 0.429, "formation_energy_eV_per_atom": -0.223, "structure_is_by_analogy": true}], "energy_above_that_mixture_meV_per_atom": 55}, "notes_on_the_results": {"notes": ["The formation energy is relative to double hcp La, ferromagnetic fcc Co (lower in r²SCAN than its usual form), fcc Al and graphite.", "In its magnetic order, a distortion strains the crystal by up to 0.8% and shifts atoms by up to 0.03 Å, which is averaged out in the structure that is given."]}, "run_times": {"relaxation_and_ground_state": ["The learned potential PET-OMat, first guess at the structure, which DFT may not use (7 atoms): 8 s on 4 vCPUs (AMD EPYC).", "r²SCAN single point, 10 runs (7 atoms): from 11 s (270 k-points, light settings) to 52 s (270 k-points, spin-polarised, light settings) on 4 vCPUs (AMD EPYC), summing to 3.3 min.", "r²SCAN single point, 15 runs (spin-polarised): from 12 s (14 atoms, 150 k-points, light settings) to 37 s (14 atoms, 336 k-points) on 16 vCPUs (AMD EPYC), summing to 4.5 min.", "r²SCAN relaxation, 3 runs (spin-polarised): from 19 s (7 atoms, 288 k-points, 6 steps) to 45 s (14 atoms, 144 k-points, 5 steps) on 16 vCPUs (AMD EPYC), summing to 99 s.", "r²SCAN single point with band energies (14 atoms, 336 k-points, bands at 480 k-points, spin-polarised): 96 s on 16 vCPUs (AMD EPYC).", "Together these used 2.3 vCPU-hours."]}}